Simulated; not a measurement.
{"subject": "Diffusion of Mg in place of Si, with one Si vacancy, along the (211) twin boundary of MoSi2 (C11b)", "series": ["Vacancies, alone or with a guest, diffusing along the (211) twin boundary of MoSi2 (C11b), in which the moving element changes", "Diffusion of Mg in place of Si, with one Si vacancy, along grain boundaries of MoSi2 (C11b), in which the boundary changes"], "method": "Plane-wave PAW r²SCAN, at a cutoff of 450 eV, with no spin–orbit coupling, zero-point energy, tunnelling or entropy. The periodic cell has 162 sites and one defect, 8.4 Å from its images. Its size is fixed, as are the atoms at its second boundary, 12.9 Å away. The perfect crystal's cell has 81 sites, and meshes that are about as dense. The perfect crystal's lowest form was also relaxed in r²SCAN in a cell of 432 sites. That changes its lowest energy by -0.89 eV in r²SCAN, -0.79 eV in PBEsol and -0.77 eV in RPBE, and the segregation energies count from there. The perfect crystal's barriers are still the smaller cell's. A learned potential proposed the defect's forms and the hops between them, some of several atoms at once, within about 4.5 Å of the boundary. An optimiser of ours then relaxed on r²SCAN's forces the forms that might be lowest, and the forms and saddles of the lowest routes, aiming at 0.03 eV/Å, on 4 k-points and with a Gaussian smearing of 0.25 eV. Those runs had no spin. It passed by those of the host's hops that the potential, corrected by the case's DFT results, put about 0.3 eV or more under their route's top. Hops in which atoms pass from site to site in a ring round the cell, or that take an antisite about half its width from the rest of the defect, were left out. Each relaxed hop was traced from end to end, in steps that move no atom by more than about 1 Å, so a short one may have no points but its ends and its top. No frequencies were calculated. Each energy is a single point on 27 k-points, with a search for lower electronic states, extrapolated from a smearing of 0.15 eV. There the program solves a few k-points and interpolates to the rest, and the search's trials take a coarser mesh. The other methods are such single points on r²SCAN's deciding structures, on 27 k-points, scaled to their own volume of MoSi2: PBEsol (300 eV, lengths × 0.9978) and RPBE (300 eV, lengths × 1.0101). Lengths, charges and moments are r²SCAN's. A route is a chain of hops that carries Mg on without end, at least partly along the named direction, and its migration barrier is its highest point over that defect's lowest form. A guest and its vacancy or extra atom travel together, within about half the cell's width, so routes on which they part are left out. Of the host's atoms only Si was sent from site to site, so forms and routes with antisites weren't sought, though any that turned up count. They could raise or lower the barrier. Each migration barrier counts from the lowest state in its own cell, so where the boundary binds the mover it can have a higher one than the crystal and still carry more.", "known_errors": "In random cases without a gap, a second search, twice as hard and on another potential, changed the easiest direction's value by 0.03 eV on average (2% of the mean value), and by over 0.1 eV in 4 of 32, and the other direction's by 0.02 eV on average (1% of the mean value), and by over 0.1 eV in 3 of 32. In tests, mostly of metals' grain boundaries, a new search in a cell of about twice the area changed the easiest direction's value by 0.15 eV on average (8% of the mean value), and by over 0.1 eV in 7 of 12, and the other direction's by 0.13 eV on average (6% of the mean value), and by over 0.1 eV in 3 of 11. One ordered boundary or interface at 0 K isn't a real one, which is more disordered and has many routes. In MoSi2 and WSi2 a defect's energy can converge slowly with the cell's size. So a weak binding's sign may differ at a lower coverage. ", "lab_check": "Too few measurements could be compared to pass or fail our migration barriers in conducting compounds. The mean error of r²SCAN was 1.56 eV for 3 loosely measured activation energies of guests in films of TiN (205% of their size, with all of ours too high). Such measurements disagree widely, and a film may have open gaps between its grains.", "clean_boundary": {"method": "r²SCAN", "crystal": "C11b", "disorientation_deg": 42.11, "energy_J_m2": 1.551, "excess_volume_A": 0.22, "work_of_separation_J_m2": 3.24, "roomiest_hole_radius_A": 2.23, "roomiest_hole_radius_in_the_bulk_A": 1.73, "repeat_in_coincidence_cells": 1, "found_by": "A search of 886 trials on interatomic potentials, ranked by the learned PET-MAD, varied the grains' slide, the boundary's number of atoms and its repeat, at the crystal's composition. r²SCAN relaxed the lowest candidates, and this is the lowest of those that ended soundly, or the simplest that ties with it."}, "in_the_perfect_crystal": [{"defect": "Mg in place of Si, with one Si vacancy", "searched": {"PET-MAD": {"starts": 42, "forms": 11, "paths": 20}, "r²SCAN": {"forms": 2, "paths": 2, "further_tops_looked_at": 1}}, "forms": [{"form": "A", "Mg": {"neighbours_A": {"Si": [2.58, 2.58, 2.69, 2.77, 2.91, 2.91], "Mo": [2.62, 2.65, 2.76, 2.76, 2.95]}, "next_atom_beyond_those_A": 3.36, "Voronoi_volume_A3": 15.8, "from_the_nearest_Si_site_A": 0.3, "Bader_charge_e": 1.58}, "emptiest_Si_site_before_it_was_emptied": {"neighbours_A": {"Si": [2.58, 2.63, 2.63, 2.63, 2.63, 3.2, 3.2, 3.2, 3.2], "Mo": [2.6, 2.6, 2.6, 2.6, 2.62]}, "next_atom_beyond_those_A": 4.11, "Voronoi_volume_A3": 13.4}, "nearest_atom_to_that_site_now_A": 2.32, "Mg_to_that_A": 2.32, "over_the_lowest_form_eV": {"r²SCAN": 0.0}}, {"form": "B", "Mg": {"neighbours_A": {"Si": [2.58, 2.61, 2.61, 2.64, 2.64, 3.16, 3.16, 3.26], "Mo": [2.67, 2.7, 2.7, 2.73, 2.73]}, "next_atom_beyond_those_A": 4.02, "Voronoi_volume_A3": 14.2, "from_the_nearest_Si_site_A": 0.06, "Bader_charge_e": 1.58}, "emptiest_Si_site_before_it_was_emptied": {"neighbours_A": {"Si": [2.58, 2.63, 2.63, 2.63, 2.63, 3.2, 3.2, 3.2, 3.2], "Mo": [2.6, 2.6, 2.6, 2.6, 2.62]}, "next_atom_beyond_those_A": 4.11, "Voronoi_volume_A3": 13.4}, "nearest_atom_to_that_site_now_A": 2.47, "Mg_to_that_A": 3.16, "over_the_lowest_form_eV": {"r²SCAN": 0.47}}], "main_hops": [{"hop": 1, "between_forms": ["A", "A"], "atoms_that_move_A": [["Mg", 2.02]], "Mg_at_the_top": {"neighbours_A": {"Mo": [2.49, 2.49], "Si": [2.6, 2.6, 2.6, 2.6]}, "next_atom_beyond_those_A": 3.23, "Voronoi_volume_A3": 17.0, "Bader_charge_e": 1.58}, "top_over_its_two_ends_eV": {"r²SCAN": [0.35, 0.35]}, "top_over_the_lowest_form_eV": {"r²SCAN": 0.35}}, {"hop": 2, "between_forms": ["A", "B"], "atoms_that_move_A": [["Si", 2.48]], "Si_at_the_top": {"neighbours_A": {"Mo": [2.37, 2.43, 2.9], "Si": [2.49, 2.59, 2.76], "Mg": [2.63]}, "next_atom_beyond_those_A": 3.11, "Voronoi_volume_A3": 16.4, "Bader_charge_e": -0.12}, "top_over_its_two_ends_eV": {"r²SCAN": [0.86, 0.39]}, "top_over_the_lowest_form_eV": {"r²SCAN": 0.86}}], "lowest_route_in_any_direction": {"hops_in_a_repeat": 10, "repeat_A": 4.53, "highest_hop": 2}}], "at_the_boundary": [{"defect": "Mg in place of Si, with one Si vacancy", "searched": {"PET-MAD": {"starts": 169, "forms": 136, "paths": 139}, "r²SCAN": {"forms": 8, "paths": 5, "further_tops_looked_at": 1}}, "forms": [{"form": "A", "Mg": {"height_A": 0.0, "neighbours_A": {"Si": [2.54, 2.61, 2.87, 2.88, 2.88], "Mo": [2.89, 2.9, 2.91, 2.95, 2.96]}, "next_atom_beyond_those_A": 3.5, "Voronoi_volume_A3": 18.1, "from_the_nearest_Si_site_A": 1.27, "Bader_charge_e": 1.6}, "emptiest_Si_site_before_it_was_emptied": {"height_A": 1.23, "neighbours_A": {"Si": [2.45, 2.5, 2.61, 2.68, 2.73], "Mo": [2.47, 2.61, 2.61, 2.67]}, "next_atom_beyond_those_A": 3.04, "Voronoi_volume_A3": 13.9}, "nearest_atom_to_that_site_now_A": 1.28, "Mg_to_that_A": 1.28, "over_the_lowest_form_eV": {"r²SCAN": 0.0}}, {"form": "B", "Mg": {"height_A": 0.1, "neighbours_A": {"Si": [2.55, 2.62, 2.7, 2.79, 2.95, 3.17], "Mo": [2.73, 2.78, 2.79, 2.79, 3.11]}, "next_atom_beyond_those_A": 3.33, "Voronoi_volume_A3": 16.5, "from_the_nearest_Si_site_A": 0.15, "Bader_charge_e": 1.59}, "emptiest_Si_site_before_it_was_emptied": {"height_A": 1.23, "neighbours_A": {"Si": [2.45, 2.5, 2.61, 2.68, 2.73], "Mo": [2.47, 2.61, 2.61, 2.67]}, "next_atom_beyond_those_A": 3.04, "Voronoi_volume_A3": 13.9}, "nearest_atom_to_that_site_now_A": 2.25, "Mg_to_that_A": 2.64, "over_the_lowest_form_eV": {"r²SCAN": 0.01}}, {"form": "C", "Mg": {"height_A": 0.02, "neighbours_A": {"Si": [2.56, 2.69, 2.7, 2.71, 2.73, 3.12, 3.13], "Mo": [2.73, 2.75, 2.76, 2.82, 3.2, 3.23]}, "next_atom_beyond_those_A": 3.63, "Voronoi_volume_A3": 15.7, "from_the_nearest_Si_site_A": 0.06, "Bader_charge_e": 1.6}, "emptiest_Si_site_before_it_was_emptied": {"height_A": 1.23, "neighbours_A": {"Si": [2.45, 2.5, 2.61, 2.68, 2.73], "Mo": [2.47, 2.61, 2.61, 2.67]}, "next_atom_beyond_those_A": 3.04, "Voronoi_volume_A3": 13.9}, "nearest_atom_to_that_site_now_A": 2.28, "Mg_to_that_A": 5.66, "over_the_lowest_form_eV": {"r²SCAN": 0.07}}, {"form": "D", "Mg": {"height_A": 0.17, "neighbours_A": {"Si": [2.55, 2.6, 2.71, 2.77, 3.04], "Mo": [2.69, 2.78, 2.81, 2.87, 3.07]}, "next_atom_beyond_those_A": 3.29, "Voronoi_volume_A3": 16.7, "from_the_nearest_Si_site_A": 0.19, "Bader_charge_e": 1.57}, "emptiest_Si_site_before_it_was_emptied": {"height_A": 1.23, "neighbours_A": {"Si": [2.45, 2.5, 2.61, 2.68, 2.73], "Mo": [2.47, 2.61, 2.61, 2.67]}, "next_atom_beyond_those_A": 3.04, "Voronoi_volume_A3": 13.9}, "nearest_atom_to_that_site_now_A": 2.24, "Mg_to_that_A": 2.59, "over_the_lowest_form_eV": {"r²SCAN": 0.33}}, {"form": "E", "Mg": {"height_A": 1.12, "neighbours_A": {"Si": [2.44, 2.62, 2.64, 2.73, 3.05, 3.09, 3.22], "Mo": [2.63, 2.68, 2.78, 2.79]}, "next_atom_beyond_those_A": 3.68, "Voronoi_volume_A3": 16.6, "from_the_nearest_Si_site_A": 0.17, "Bader_charge_e": 1.53}, "emptiest_Si_site_before_it_was_emptied": {"height_A": 0.0, "neighbours_A": {"Si": [2.55, 2.68, 2.68, 2.73, 2.73], "Mo": [2.62, 2.62, 2.68, 2.77]}, "next_atom_beyond_those_A": 3.2, "Voronoi_volume_A3": 15.3}, "nearest_atom_to_that_site_now_A": 2.29, "Mg_to_that_A": 2.59, "over_the_lowest_form_eV": {"r²SCAN": 1.7}}], "main_hops": [{"hop": 1, "between_forms": ["A", "E"], "atoms_that_move_A": [["Si", 2.63], ["Mg", 1.16]], "Mg_at_the_top": {"height_A": 1.22, "neighbours_A": {"Si": [2.38, 2.5, 2.63, 2.7, 2.96, 3.03], "Mo": [2.62, 2.63, 2.79, 2.81]}, "next_atom_beyond_those_A": 3.43, "Voronoi_volume_A3": 15.4, "Bader_charge_e": 1.55}, "top_over_its_two_ends_eV": {"r²SCAN": [1.98, 0.28]}, "top_over_the_lowest_form_eV": {"r²SCAN": 1.98}}, {"hop": 2, "between_forms": ["E", "D"], "atoms_that_move_A": [["Mg", 2.46]], "Mg_at_the_top": {"height_A": 0.8, "neighbours_A": {"Si": [2.38], "Mo": [2.47, 2.58, 2.64]}, "next_atom_beyond_those_A": 3.11, "Voronoi_volume_A3": 18.6, "Bader_charge_e": 1.49}, "top_over_its_two_ends_eV": {"r²SCAN": [0.35, 1.71]}, "top_over_the_lowest_form_eV": {"r²SCAN": 2.05}}], "lowest_route_along_[1-20]": {"hops_in_a_repeat": 8, "repeat_A": {"[1-20]": 2.15, "[21-5]": 3.97}, "highest_hop": 2, "migration_barrier_eV": {"r²SCAN": 2.05, "PBEsol": 2.06, "RPBE": 1.93}}, "lowest_route_along_[21-5]": {"hops_in_a_repeat": 8, "repeat_A": {"[1-20]": 2.15, "[21-5]": 3.97}, "highest_hop": 2, "migration_barrier_eV": {"r²SCAN": 2.05, "PBEsol": 2.06, "RPBE": 1.93}}}], "result": {"along [1-20]": {"migration_barrier_eV": {"r²SCAN": 2.05, "PBEsol": 2.06, "RPBE": 1.93}}, "along [21-5]": {"migration_barrier_eV": {"r²SCAN": 2.05, "PBEsol": 2.06, "RPBE": 1.93}}, "segregation_energy_eV_negative_if_bound": {"r²SCAN": -1.9, "PBEsol": -1.88, "RPBE": -1.67}, "easiest_direction_less_the_perfect_crystal_eV": {"r²SCAN": 1.19, "PBEsol": 1.23, "RPBE": 1.15}, "log10_rates": {"about": "The common logarithm of (kT/h) exp(−E/kT), per second, with that migration barrier as E. The prefactor is assumed, and entropies and correlation are left out, so it may be off by a few powers of ten. It's for a defect that is already there.", "at_100_C": {"easiest direction": {"r²SCAN": -14.8, "PBEsol": -14.9, "RPBE": -13.2, "spread": 1.7}}, "at_400_C": {"easiest direction": {"r²SCAN": -2.2, "PBEsol": -2.3, "RPBE": -1.3, "spread": 1.0}}}}, "structures": {"of": "Mg in place of Si, with one Si vacancy, at the boundary, relaxed in r²SCAN", "cell_A": [[9.3072, 3.9741, 0.0], [-2.8638, 7.9482, 0.0], [0.0, 0.0, 25.7905]], "boundary_at_z_A": 12.9, "symbols": "Mo Mo Mo Mo Mo Mo Mo Mo Mo Si Si Si Si Si Si Si Si Si Si Si Si Si Si Si Si Si Si Mo Mo Mo Mo Mo Mo Mo Mo Mo Mo Mo Mo Mo Mo Mo Mo Mo Mo Mo Mo Mo Mo Mo Mo Mo Mo Mo Mo Mo Mo Mo Mo Mo Mo Mo Mo Mo Mo Mo Mo Mo Mo Mo Mo Mo Si Si Si Si Si Si Si Si Si Si Si Si Si Si Si Si Si Si Si Si Si Si Si Si Si Si Si Si Si Si Si Si Si Si Si Si Si Si Si Si Si Si Si Si Si Si Si Si Si Si Si Si Si Si Si Si Si Si Si Si Si Si Si Si Si Si Si Si Si Si Si Si Si Si Si Si Si Si Si Si Si Si Si Si Si Si Si Si Mg", "lowest_form_A": [[2.23, -1.09, 0.0], [6.46, -0.9, 1.56], [6.46, -0.9, 24.23], [4.38, 2.89, 0.0], [8.61, 3.08, 1.56], [8.61, 3.08, 24.23], [6.52, 6.86, 0.0], [10.75, 7.05, 1.56], [10.75, 7.05, 24.23], [2.42, 1.41, 0.0], [4.62, 0.12, 0.0], [4.27, -2.28, 1.23], [1.44, 0.48, 1.99], [1.44, 0.48, 23.8], [4.27, -2.28, 24.56], [4.56, 5.38, 0.0], [6.77, 4.1, 0.0], [6.42, 1.69, 1.23], [3.59, 4.45, 1.99], [3.59, 4.45, 23.8], [6.42, 1.69, 24.56], [6.71, 9.36, 0.0], [8.92, 8.07, 0.0], [8.56, 5.66, 1.23], [5.74, 8.43, 1.99], [5.74, 8.43, 23.8], [8.56, 5.66, 24.56], [3.58, -0.65, 2.95], [0.73, -0.4, 4.33], [5.02, -0.13, 5.76], [2.15, 0.13, 7.15], [6.47, 0.39, 8.57], [3.61, 0.63, 9.95], [0.65, 0.85, 11.36], [5.12, 1.04, 12.9], [0.64, 0.85, 14.44], [3.6, 0.63, 15.84], [6.46, 0.39, 17.22], [2.14, 0.13, 18.64], [5.01, -0.13, 20.03], [0.72, -0.4, 21.46], [3.57, -0.65, 22.84], [5.72, 3.32, 2.95], [2.87, 3.58, 4.34], [7.17, 3.84, 5.76], [4.3, 4.1, 7.16], [8.6, 4.36, 8.56], [5.76, 4.62, 9.96], [2.88, 4.92, 11.4], [7.09, 5.05, 12.9], [2.86, 4.92, 14.41], [5.74, 4.61, 15.8], [8.59, 4.36, 17.23], [4.3, 4.1, 18.62], [7.16, 3.84, 20.03], [2.87, 3.58, 21.45], [5.72, 3.32, 22.84], [7.87, 7.3, 2.94], [5.02, 7.55, 4.34], [9.32, 7.82, 5.76], [6.46, 8.07, 7.15], [10.75, 8.34, 8.57], [7.91, 8.58, 9.95], [5.05, 8.82, 11.33], [9.22, 9.06, 12.9], [5.04, 8.83, 14.46], [7.9, 8.58, 15.84], [10.74, 8.34, 17.22], [6.45, 8.07, 18.64], [9.31, 7.82, 20.04], [5.01, 7.55, 21.45], [7.87, 7.29, 22.84], [3.62, 1.92, 2.46], [5.71, 0.74, 3.44], [5.74, -1.79, 3.86], [2.87, 1.02, 4.85], [2.88, -1.52, 5.27], [5.02, -2.7, 6.24], [2.16, 2.7, 6.72], [4.3, 1.53, 7.68], [4.31, -1.0, 8.13], [1.46, 1.78, 9.12], [1.48, -0.73, 9.5], [3.58, -1.92, 10.48], [5.76, -0.49, 10.91], [4.71, -1.36, 12.89], [2.62, -0.08, 12.91], [3.55, 3.2, 16.19], [5.75, -0.48, 14.88], [3.56, -1.92, 15.32], [1.47, -0.73, 16.29], [1.45, 1.78, 16.67], [4.3, -1.0, 17.66], [4.29, 1.53, 18.11], [2.15, 2.7, 19.07], [5.01, -2.7, 19.55], [2.88, -1.52, 20.52], [2.86, 1.02, 20.94], [5.74, -1.79, 21.93], [5.7, 0.74, 22.35], [3.61, 1.92, 23.33], [5.76, 5.89, 2.46], [7.86, 4.71, 3.43], [7.89, 2.18, 3.86], [5.01, 4.99, 4.85], [5.03, 2.45, 5.27], [7.17, 1.27, 6.23], [4.3, 6.68, 6.71], [6.45, 5.49, 7.65], [6.45, 2.94, 8.1], [3.59, 5.74, 9.07], [3.57, 3.2, 9.62], [5.64, 2.05, 10.54], [7.9, 3.49, 10.9], [5.09, 6.23, 11.67], [7.0, 2.55, 12.88], [4.83, 3.78, 13.08], [5.07, 6.27, 14.11], [7.9, 3.48, 14.89], [5.64, 2.05, 15.25], [3.57, 5.74, 16.72], [6.44, 2.95, 17.68], [6.44, 5.49, 18.14], [4.29, 6.68, 19.08], [7.16, 1.27, 19.56], [5.02, 2.45, 20.52], [5.0, 4.99, 20.94], [7.88, 2.18, 21.93], [7.85, 4.71, 22.36], [5.76, 5.89, 23.33], [7.91, 9.87, 2.46], [10.01, 8.69, 3.44], [10.04, 6.16, 3.86], [7.16, 8.96, 4.84], [7.18, 6.42, 5.26], [9.32, 5.24, 6.23], [6.46, 10.65, 6.7], [8.61, 9.47, 7.66], [8.62, 6.92, 8.09], [5.74, 9.73, 9.06], [5.78, 7.2, 9.48], [7.87, 6.02, 10.45], [10.1, 7.45, 10.91], [7.22, 10.23, 11.66], [9.03, 6.56, 12.89], [6.86, 7.82, 12.9], [7.22, 10.23, 14.13], [10.09, 7.45, 14.88], [7.86, 6.02, 15.33], [5.76, 7.2, 16.31], [5.73, 9.73, 16.74], [8.61, 6.92, 17.7], [8.59, 9.47, 18.13], [6.45, 10.65, 19.1], [9.31, 5.24, 19.56], [7.17, 6.42, 20.53], [7.16, 8.96, 20.95], [10.03, 6.16, 21.93], [10.0, 8.69, 22.36], [7.91, 9.87, 23.34], [2.59, 2.45, 12.89]], "top_of_the_easiest_route_A": [[2.23, -1.09, 0.0], [6.46, -0.9, 1.56], [6.46, -0.9, 24.23], [4.38, 2.89, 0.0], [8.61, 3.08, 1.56], [8.61, 3.08, 24.23], [6.52, 6.86, 0.0], [10.75, 7.05, 1.56], [10.75, 7.05, 24.23], [2.42, 1.41, 0.0], [4.62, 0.12, 0.0], [4.27, -2.28, 1.23], [1.44, 0.48, 1.99], [1.44, 0.48, 23.8], [4.27, -2.28, 24.56], [4.56, 5.38, 0.0], [6.77, 4.1, 0.0], [6.42, 1.69, 1.23], [3.59, 4.45, 1.99], [3.59, 4.45, 23.8], [6.42, 1.69, 24.56], [6.71, 9.36, 0.0], [8.92, 8.07, 0.0], [8.56, 5.66, 1.23], [5.74, 8.43, 1.99], [5.74, 8.43, 23.8], [8.56, 5.66, 24.56], [3.56, -0.66, 2.94], [0.7, -0.4, 4.32], [4.99, -0.14, 5.74], [2.1, 0.11, 7.12], [6.42, 0.37, 8.55], [3.58, 0.58, 9.82], [0.42, 0.84, 11.22], [5.14, 1.12, 12.98], [0.72, 0.95, 14.49], [3.66, 0.66, 15.9], [6.5, 0.4, 17.23], [2.19, 0.14, 18.66], [5.05, -0.12, 20.05], [0.74, -0.39, 21.47], [3.59, -0.65, 22.85], [5.71, 3.32, 2.94], [2.85, 3.57, 4.32], [7.13, 3.83, 5.73], [4.26, 4.08, 7.14], [8.52, 4.34, 8.49], [5.67, 4.59, 9.96], [2.8, 4.89, 11.42], [7.08, 5.06, 12.89], [2.92, 4.87, 14.4], [5.8, 4.64, 15.87], [8.64, 4.38, 17.25], [4.34, 4.11, 18.67], [7.2, 3.85, 20.05], [2.89, 3.59, 21.47], [5.74, 3.33, 22.86], [7.86, 7.29, 2.94], [5.0, 7.54, 4.32], [9.28, 7.81, 5.73], [6.41, 8.06, 7.13], [10.69, 8.32, 8.54], [7.83, 8.57, 9.94], [4.98, 8.81, 11.32], [9.23, 8.97, 12.88], [5.11, 8.85, 14.46], [7.94, 8.62, 15.85], [10.8, 8.36, 17.23], [6.49, 8.09, 18.66], [9.35, 7.83, 20.04], [5.04, 7.56, 21.47], [7.88, 7.3, 22.85], [3.61, 1.92, 2.45], [5.69, 0.74, 3.43], [5.72, -1.8, 3.85], [2.84, 1.01, 4.83], [2.85, -1.54, 5.25], [4.98, -2.72, 6.22], [2.11, 2.69, 6.7], [4.26, 1.52, 7.63], [4.27, -1.05, 8.08], [1.39, 1.76, 9.07], [1.41, -0.75, 9.49], [3.5, -1.92, 10.5], [5.69, -0.5, 10.94], [4.49, -1.27, 12.94], [3.08, 2.33, 14.24], [5.81, -0.47, 14.86], [3.59, -1.91, 15.27], [1.53, -0.72, 16.28], [1.48, 1.81, 16.74], [4.36, -1.01, 17.72], [4.34, 1.53, 18.16], [2.19, 2.72, 19.1], [5.05, -2.7, 19.57], [2.9, -1.52, 20.53], [2.89, 1.03, 20.96], [5.76, -1.78, 21.94], [5.72, 0.75, 22.36], [3.63, 1.92, 23.35], [5.75, 5.89, 2.45], [7.84, 4.71, 3.42], [7.87, 2.17, 3.85], [4.98, 4.98, 4.84], [4.99, 2.44, 5.25], [7.13, 1.25, 6.22], [4.26, 6.66, 6.7], [6.39, 5.48, 7.64], [6.4, 2.93, 8.09], [3.51, 5.72, 9.08], [3.5, 3.18, 9.59], [5.58, 2.02, 10.51], [7.78, 3.44, 10.84], [5.02, 6.24, 11.67], [7.02, 2.57, 12.91], [4.75, 3.77, 12.79], [5.13, 6.25, 14.12], [7.96, 3.51, 14.89], [5.77, 2.07, 15.33], [3.68, 3.26, 16.35], [3.63, 5.78, 16.73], [6.51, 2.96, 17.72], [6.49, 5.51, 18.15], [4.34, 6.69, 19.1], [7.2, 1.27, 19.57], [5.05, 2.46, 20.54], [5.04, 5.0, 20.97], [7.9, 2.19, 21.94], [7.87, 4.72, 22.36], [5.78, 5.9, 23.35], [7.9, 9.86, 2.45], [9.99, 8.68, 3.42], [10.02, 6.15, 3.85], [7.13, 8.96, 4.83], [7.14, 6.41, 5.25], [9.28, 5.23, 6.21], [6.41, 10.64, 6.68], [8.55, 9.46, 7.64], [8.56, 6.91, 8.07], [5.68, 9.71, 9.03], [5.7, 7.18, 9.46], [7.76, 6.02, 10.41], [10.01, 7.43, 10.87], [7.17, 10.26, 11.67], [9.11, 6.51, 12.87], [6.89, 7.81, 12.82], [7.32, 10.31, 14.07], [10.08, 7.48, 14.86], [7.92, 6.04, 15.33], [5.82, 7.22, 16.3], [5.79, 9.75, 16.73], [8.65, 6.95, 17.7], [8.63, 9.49, 18.13], [6.49, 10.66, 19.1], [9.35, 5.25, 19.57], [7.2, 6.43, 20.54], [7.18, 8.97, 20.96], [10.05, 6.16, 21.94], [10.02, 8.7, 22.36], [7.92, 9.87, 23.34], [2.66, 1.37, 12.1]]}, "run_times": ["search for forms and paths on the learned potential PET-MAD (161 atoms): 1,851 s on 16 vCPUs (AMD EPYC).", "force constants on the learned potential PET-MAD, from which DFT's optimiser starts, 4 runs (161 atoms): 44 to 149 s each on 8 vCPUs (AMD EPYC, Intel Xeon).", "r²SCAN relaxations of forms, paths and saddles in the DFT code, 6 runs (161 atoms): 10 to 108 s each on one H100.", "search for forms and paths on the learned potential PET-MAD, 9 runs (80 to 161 atoms): 2 to 263 s each on 8 vCPUs (AMD EPYC, Intel Xeon).", "r²SCAN single point, with a search for lower electronic states, in the DFT code, 9 runs (161 to 432 atoms): 31 to 93 s each on one H100.", "PBEsol stresses of the perfect crystal, for its lattice, in the DFT code (3 atoms): 20 s on 16 vCPUs (AMD EPYC).", "PBEsol single point, with a search for lower electronic states, in the DFT code, 5 runs (161 to 432 atoms): 16 to 35 s each on one H100.", "RPBE stresses of the perfect crystal, for its lattice, in the DFT code (3 atoms): 19 s on 16 vCPUs (AMD EPYC).", "RPBE single point, with a search for lower electronic states, in the DFT code, 5 runs (161 to 432 atoms): 17 to 32 s each on one H100.", "r²SCAN single point, with a search for lower electronic states, in the DFT code (162 atoms): 27 s on one H200.", "PBEsol single point, with a search for lower electronic states, in the DFT code (162 atoms): 14 s on one H200.", "RPBE single point, with a search for lower electronic states, in the DFT code (162 atoms): 22 s on one H200.", "r²SCAN relaxations of forms, paths and saddles in the DFT code, 3 runs (80 atoms): 217 to 370 s each on 8 vCPUs (AMD EPYC 9755).", "r²SCAN single point, with a search for lower electronic states, in the DFT code, 6 runs (80 to 81 atoms): 231 to 706 s each on 8 vCPUs (AMD EPYC, AMD EPYC 9755).", "PBEsol single point, with a search for lower electronic states, in the DFT code, 4 runs (80 to 81 atoms): 78 to 177 s each on 8 vCPUs (AMD EPYC, AMD EPYC 9755).", "RPBE single point, with a search for lower electronic states, in the DFT code, 4 runs (80 to 81 atoms): 99 to 160 s each on 8 vCPUs (AMD EPYC, AMD EPYC 9755).", "r²SCAN relaxation (80 atoms): 69 s on 8 vCPUs (AMD EPYC 9755).", "rev-vdW-DF2 stresses of the perfect crystal, for its lattice, in the DFT code (3 atoms): 36 s on 16 vCPUs (Intel Xeon).", "rev-vdW-DF2 single point, with a search for lower electronic states, in the DFT code, 2 runs (80 to 81 atoms): 112 to 166 s each on 8 vCPUs (AMD EPYC, AMD EPYC 9755).", "r²SCAN relaxation (431 atoms): 25 s on one H100.", "rev-vdW-DF2 single point, with a search for lower electronic states, in the DFT code, 2 runs (431 to 432 atoms): 24 to 34 s each on one H100."]}